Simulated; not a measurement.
{"formula": "Na2Ni3F8", "space_group": "C2/m", "property": "magnetic ordering temperature, exchange couplings and magnons", "method": {"name": "r²SCAN+U (U = 2.4 eV on Ni) fit to collinear orders' energies, with a classical Monte Carlo", "program": "The DFT code and UppASD 6.0.2", "known_error": "On oxides and fluorides with a U it was mostly too low, and came within a quarter of the measured ordering temperature for 7 of 9 in our first test but only 1 of 11 in a second, where it gave 0.1 to 2 times the measured one, and it was far too high for a ferromagnetic iodide."}, "notes": ["These values belong to the calculated collinear order, which may well not be the real one, and another order would have others.", "The couplings are from the energies of collinear orders, with the relaxed crystal held. 26 runs were made, in cells of up to 26 atoms. The k-meshes have 30 to 60 points.", "The model leaves out anisotropy, which can hold a collinear order against a small gain.", "The Curie–Weiss temperature is much rougher than an ordering temperature, and can have the wrong sign where couplings compete.", "A coupling's neighbours are the number of such pairs that an atom of its first site has, on average.", "With the same couplings, quantum spins S would have mean-field and Curie–Weiss temperatures (S + 1)/S times as large as these classical ones.", "With a U the couplings and magnons may still be too strong. Classical spins order too low, which can hide that in the temperature.", "An element's sites are numbered as they come in the structure.", "The remaining notes are on the crystal's structure and ground state.", "In our tests on five chlorides and bromides, the gap in r²SCAN with a U was up to 1.5 eV too narrow. We have tested no fluoride, whose gap may be several eV too narrow.", "r²SCAN+U can choose the wrong magnetic order, or give one to a crystal that really has none."], "caution": "Some of these results are doubtful; see the notes after them.", "structure": {"cell": {"a": 11.016, "b": 6.092, "c": 5.171, "beta": 109.7}, "sites": [["Na", "4i", 0.2768, 0, 0.8438], ["Ni", "2a", 0, 0, 0], ["Ni", "4h", 0, 0.2583, 0.5], ["F", "4i", 0.1015, 0, 0.4116], ["F", "4i", 0.394, 0, 0.5647], ["F", "8j", 0.1077, 0.224, 0.8957]], "relaxed_in": "r²SCAN+U (U = 2.4 eV on Ni)", "starting_structure": "a calculated one from the Alexandria database"}, "values": {"curie_temperature_K": null, "mean_field_temperature_K": null, "curie_weiss_temperature_K": 13, "model_keeps_the_order": false, "magnon_bandwidth_meV": null, "mean_spins_with_what_they_induce_μB": {"Ni1": 2.0, "Ni2": 2.0}, "chief_couplings": [{"pair": "Ni2–Ni2", "distance_Å": 2.94, "neighbours": 1, "J_meV": 2.05}, {"pair": "Ni2–Ni2", "distance_Å": 3.15, "neighbours": 1, "J_meV": -0.03}, {"pair": "Ni2–Ni2", "distance_Å": 5.51, "neighbours": 2, "J_meV": -0.02}, {"pair": "Ni2–Ni2", "distance_Å": 5.95, "neighbours": 2, "J_meV": -0.03}, {"pair": "Ni2–Ni2", "distance_Å": 6.05, "neighbours": 2, "J_meV": -0.1}, {"pair": "Ni2–Ni2", "distance_Å": 6.09, "neighbours": 2, "J_meV": -0.1}, {"pair": "Ni2–Ni2", "distance_Å": 6.15, "neighbours": 2, "J_meV": 0.0}, {"pair": "Ni2–Ni2", "distance_Å": 6.29, "neighbours": 4, "J_meV": 0.0}, {"pair": "Ni1–Ni2", "distance_Å": 3.03, "neighbours": 4, "J_meV": 0.9}, {"pair": "Ni1–Ni2", "distance_Å": 5.44, "neighbours": 4, "J_meV": -0.03}, {"pair": "Ni1–Ni1", "distance_Å": 5.17, "neighbours": 2, "J_meV": 0.02}, {"pair": "Ni1–Ni1", "distance_Å": 6.09, "neighbours": 2, "J_meV": -0.02}]}, "ground_state": {"method": "r²SCAN+U", "program": "dft", "energy_above_hull_meV_per_atom": 26, "magnetic_order": "ferromagnetic", "kind_of_order_is_decided_in_this_method": false}, "notes_on_the_results": {"notes": ["They are fitted to E = −Σ J e·e over pairs of unit vectors, so a positive J favours parallel spins. There are 16 couplings, out to 6.9 Å, which take in those of longer bonds. Of the couplings, 4 are too small to tell from none, and taken as none. The fit has no separate term for one bond within that reach, at 6.87 Å, so its coupling is either missing or taken in by others. The fit misses the energies by 0.00 meV per spin, where those energies span 3.6 meV per spin. One of the orders lies 0.09 meV per spin below the calculated order.", "All of one atom's couplings add up to: Ni1 +3.51, Ni2 +3.27 meV.", "Cooled in UppASD, the model ends in another collinear order, 0.09 meV per spin below this order. That gain is 5.3% of the cooled state's energy. In that state the Ni1–Ni2 pairs at 5.44 Å that are parallel in this order have a mean cosine of −1.00, and the Ni2–Ni2 pairs at 5.51 Å that are parallel in this order have a mean cosine of −1.00.", "In a classical Monte Carlo (UppASD) the cooled state orders at 6.0 K, against 14 K in mean field. Since that state isn't the collinear order that was calculated, neither of its temperatures is given as a value.", "The remaining notes are on the crystal's structure and ground state.", "The magnetic order is undecided, since the lowest states are too close to rank with confidence."]}, "run_times": {"this_property": ["r²SCAN+U single point, 3 runs (13 atoms, 60 k-points, spin-polarised): 18 to 28 s each on 4 vCPUs (Intel Xeon), summing to 64 s.", "r²SCAN+U single point, 23 runs (26 atoms, spin-polarised): from 6 s to 24 s (both of those: 30 k-points) on 16 vCPUs, summing to 5.3 min.", "UppASD, classical Heisenberg Monte Carlo temperature scan with the model's ground state (3 spins and 26 couplings per cell, supercells of some thousands of spins): 35 s on 16 vCPUs (AMD EPYC).", "Together these used 98 vCPU-minutes."]}}